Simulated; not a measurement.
{"formula": "Tl2SrFeCl6", "space_group": "P2_1/c", "property": "orbital make-up of the electronic states", "method": {"name": "r²SCAN+U+rVV10 (U = 2.5 eV on Fe), with Löwdin's projections of the states", "program": "our DFT code", "known_error": "In our tests on eleven compounds of Cr to Ni, VASP's U, which acts on other orbitals than our DFT code's, gave the d states 1 to 9 points more of the valence edge, in one made the lowest empty state another band's, and moved the d states' centre up by up to 0.4 eV and the anion's p down by up to 0.6 in the five where those were compared, while another choice of orbitals often changes a share by 10 to 60% of itself."}, "notes": ["Our DFT code projects the states on free atoms' orbitals, made orthogonal by Löwdin's method, and our own script averages over energy, so counts and shares are approximate.", "A shell's centre is the mean energy of the middle 80% of its filled states, over all its element's atoms, and its marks are the means around their 10% and 90% points. Its count includes its share of the bonds, so a formally empty shell has one too.", "Energies are from the valence-band top, and states are counted down to −12 eV, or −17 for Tl 6s, Tl 6p and Cl 3p. A shell may have gaps between its marks, so its centre is a mean and needn't be a level. Weight in a distant band can pull a mark far out, and the centre too.", "The U lowers the filled states of the shell that it acts on and raises the empty ones, so these figures depend on its size.", "The shares of the highest filled and the lowest empty state are means over any states that are degenerate with them. Those within 0.3 eV can differ, since a flatter band nearby can outweigh that state.", "The rest of the states lies in shells that aren't named, such as most elements' outer s, or in no orbital, as between the atoms. Most metals' empty p shells aren't projected on, so their neighbours' counts and shares take in part of that weight.", "The empty d shell of Sr is projected on for the shares, and not for the counts.", "The d shell of Sr is wide enough to take in part of the neighbours' states, so its weight in the filled states can be too high.", "These states are calculated without spin–orbit coupling, which would split Tl 6p.", "The remaining notes are on the crystal's structure and ground state.", "In our tests on five chlorides and bromides, the gap in r²SCAN with a U was up to 1.5 eV too narrow.", "r²SCAN+U+rVV10 can choose the wrong magnetic order, or give one to a crystal that really has none."], "caution": "The crystal's structure or ground state is in some doubt; see the notes after the results.", "values": {"filled_shells": {"Tl 6s": {"electrons_per_atom": 2.0, "centre_eV": -3.46, "lower_mark_eV": -4.9, "upper_mark_eV": -0.9}, "Tl 6p": {"electrons_per_atom": 0.8, "centre_eV": null, "lower_mark_eV": null, "upper_mark_eV": -1.8}, "Fe 3d": {"electrons_per_atom": 6.2, "centre_eV": -3.58, "lower_mark_eV": -5.2, "upper_mark_eV": -0.4}, "Cl 3p": {"electrons_per_atom": 5.6, "centre_eV": -2.42, "lower_mark_eV": -4.1, "upper_mark_eV": -1.3}}, "shares_within_0.3_eV_of_the_valence_band_top_percent": {"Fe 3d": 79, "Cl 3p": 16, "Tl 6s": 3, "Tl 6p": 1, "the rest": 1}, "shares_within_0.3_eV_of_the_conduction_band_bottom_percent": {"Fe 3d": 91, "Cl 3p": 3, "Tl 6p": 2, "Sr 4d": 1, "the rest": 3}, "shares_of_the_highest_filled_state_percent": {"Fe 3d": 72, "Cl 3p": 22, "Tl 6s": 5, "the rest": 1}, "shares_of_the_lowest_empty_state_percent": {"Fe 3d": 90, "Cl 3p": 3, "Tl 6p": 2, "Sr 4d": 2, "the rest": 3}}, "structure": {"cell": {"a": 7.06, "b": 7.478, "c": 12.612, "beta": 124.29}, "sites": [["Tl", "4e", 0.2691, 0.0681, 0.749], ["Sr", "2a", 0, 0, 0], ["Fe", "2d", 0.5, 0, 0.5], ["Cl", "4e", 0.1824, 0.0151, 0.2661], ["Cl", "4e", 0.2452, 0.678, 0.0383], ["Cl", "4e", 0.3685, 0.2167, 0.0395]], "relaxed_in": "r²SCAN+U+rVV10 (U = 2.5 eV on Fe)", "starting_structure": "a calculated one from the Alexandria database"}, "ground_state": {"method": "r²SCAN+U+rVV10", "program": "our DFT code", "energy_above_hull_meV_per_atom": 45, "magnetic_order": "antiferromagnetic", "kind_of_order_is_decided_in_this_method": false}, "notes_on_the_results": {"notes": ["Part of Tl 6p lies far down, among the s bands, which pull its lower mark down to −14.9 eV, and can pull its centre too, which comes out at −5.04 eV, so neither is given as a value.", "The remaining notes are on the crystal's structure and ground state.", "The magnetic order is undecided, since the lowest states are too close to rank with confidence. The spins lie 7.1 Å or more apart and hardly couple, so they would be paramagnetic at all but the lowest temperatures.", "The gap depends on the order: in r²SCAN+U+rVV10 and on the same k-points, another state, with a net moment of 4.0 μB per formula unit, has a gap that is 0.11 eV narrower.", "The electrons with a U may settle in several states, and this is the lowest that a search found in this cell."]}, "run_times": {"this_property": ["Our DFT code, r²SCAN+U+rVV10 single point with density of states, 2 runs (40 atoms, 36 k-points, 200-point k-mesh for the density of states, spin-polarised): 3.2 min each on 16 vCPUs (AMD EPYC).", "Of these, the runs added for the analysis of the shells (methods run: r²SCAN+U+rVV10) used 51 vCPU-minutes.", "Of these, the runs added for the analysis of the band edges (methods run: r²SCAN+U+rVV10) used 51 vCPU-minutes.", "A calculation may also rest on runs that weren't added for it."]}}